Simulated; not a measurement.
{"formula": "Ag2Zn3", "space_group": "Immm", "property": "orbital make-up of the electronic states", "method": {"name": "r²SCAN, with Löwdin's projections of the states", "program": "our DFT code", "known_error": "In our tests on 61 crystals, our DFT code and VASP agreed within 0.05 eV on a centre and 1 point on a share nine times in ten, but another choice of orbitals often changes a share by 10 to 60% of itself, and typically moves a centre by 0.1 eV, or by 0.3 for an early metal's d and 0.7 for a metal's p."}, "notes": ["Our DFT code projects the states on free atoms' orbitals, made orthogonal by Löwdin's method, and our own script averages over energy, so counts and shares are approximate.", "A shell's centre is the mean energy of the middle 80% of its filled states, over all its element's atoms, and its marks are the means around their 10% and 90% points. Its count includes its share of the bonds, so a formally empty shell has one too.", "In our tests against measurement (in arXiv:1505.05245 and arXiv:2007.11150), r²SCAN put the d states of Zn and Cd 1.6 to 3.2 eV too high.", "Energies are from the Fermi level, and states are counted down to −12 eV, or −17 for Zn 3d. A shell may have gaps between its marks, so its centre is a mean and needn't be a level. Weight in a distant band can pull a mark far out, and the centre too.", "Densities of states are of both spins, and are converged to about 5%, except beside narrow peaks and in dips. Those at the Fermi level are averaged over about 0.1 eV, so beside a steep edge they take in its tail."], "caution": "Some of these results are doubtful; see the notes after them.", "values": {"filled_shells": {"Ag 4d": {"electrons_per_atom": 9.9, "centre_eV": -5.25, "lower_mark_eV": -6.6, "upper_mark_eV": -4.1}, "Zn 3d": {"electrons_per_atom": 10.0, "centre_eV": -7.79, "lower_mark_eV": -8.3, "upper_mark_eV": -7.2}}, "states_at_the_fermi_level_per_eV_per_atom": 0.27, "mean_states_per_eV_per_atom_in_ranges_from_the_fermi_level": {"−1.5 to 0 eV": 0.27, "−0.3 to 0 eV": 0.3, "0 to 0.3 eV": 0.26, "0 to 1.5 eV": 0.24}, "shares_at_the_fermi_level_percent": {"Ag 4d": 5, "Zn 3d": 2, "the rest": 93}, "states_at_the_fermi_level_per_eV_per_atom_of_its_element": {"Ag 4d": 0.036, "Zn 3d": 0.007}}, "structure": {"cell": {"a": 2.965, "b": 3.651, "c": 14.251}, "sites": [["Ag", "4i", 0, 0, 0.1926], ["Zn", "2a", 0, 0, 0], ["Zn", "4i", 0, 0, 0.4037]], "relaxed_in": "r²SCAN", "starting_structure": "a calculated one from the Alexandria database"}, "ground_state": {"method": "r²SCAN", "program": "our DFT code", "energy_above_hull_meV_per_atom": 46, "magnetic_order": "none"}, "notes_on_the_results": {"notes": ["Within 1.5 eV of the Fermi level the density of states, per eV and atom and averaged over about 0.1 eV, is highest (0.30) at −0.20 eV. Within 1.5 eV of the Fermi level it is lowest (0.20) at +1.30 eV.", "The rest of the states lies in shells that aren't named, such as most elements' outer s, or in no orbital, as between the atoms. At the Fermi level it is so large that the named shells are a poor description. Most metals' empty p shells aren't projected on, so their neighbours' counts and shares take in part of that weight.", "The remaining notes are on the crystal's structure and ground state.", "Another structure of this formula, one from Alexandria in space group C2/m, lies 14 meV per atom below the crystal."]}, "run_times": {"this_property": ["Our DFT code, r²SCAN single point with density of states (5 atoms, 12×12×12 k-mesh, 23×23×23 k-mesh for the density of states): 34 s on 16 vCPUs (Intel Xeon)."]}}